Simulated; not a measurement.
{"formula": "Mg6Pd5Au", "space_group": "Cmmm", "property": "orbital make-up of the electronic states", "method": {"name": "r²SCAN, with Löwdin's projections of the states", "program": "our DFT code", "known_error": "In our tests on 61 crystals, our DFT code and VASP agreed within 0.05 eV on a centre and 1 point on a share nine times in ten, but another choice of orbitals often changes a share by 10 to 60% of itself, and typically moves a centre by 0.1 eV, or by 0.3 for an early metal's d and 0.7 for a metal's p."}, "notes": ["Our DFT code projects the states on free atoms' orbitals, made orthogonal by Löwdin's method, and our own script averages over energy, so counts and shares are approximate.", "A shell's centre is the mean energy of the middle 80% of its filled states, over all its element's atoms, and its marks are the means around their 10% and 90% points. Its count includes its share of the bonds, so a formally empty shell has one too.", "Energies are from the Fermi level, and states are counted down to −12 eV. A shell may have gaps between its marks, so its centre is a mean and needn't be a level. Weight in a distant band can pull a mark far out, and the centre too.", "Densities of states are of both spins, and are converged to about 5%, except beside narrow peaks and in dips. Those at the Fermi level are averaged over about 0.1 eV, so beside a steep edge they take in its tail.", "These states are calculated without spin–orbit coupling, which would split Au 5d."], "caution": "Some of these results are doubtful; see the notes after them.", "structure": {"cell": {"a": 4.498, "b": 13.495, "c": 6.324}, "sites": [["Mg", "4k", 0, 0, 0.2455], ["Mg", "8n", 0, 0.3315, 0.2477], ["Pd", "2b", 0.5, 0, 0], ["Pd", "4i", 0, 0.166, 0], ["Pd", "4j", 0, 0.1669, 0.5], ["Au", "2c", 0.5, 0, 0.5]], "relaxed_in": "r²SCAN", "starting_structure": "a calculated one from the Alexandria database"}, "values": {"filled_shells": {"Pd 4d": {"electrons_per_atom": 9.7, "centre_eV": -3.16, "lower_mark_eV": -4.4, "upper_mark_eV": -2.1}, "Au 5d": {"electrons_per_atom": 9.8, "centre_eV": -5.34, "lower_mark_eV": -5.8, "upper_mark_eV": -3.7}}, "states_at_the_fermi_level_per_eV_per_atom": 0.36, "mean_states_per_eV_per_atom_in_ranges_from_the_fermi_level": {"−1.5 to 0 eV": 0.27, "−0.3 to 0 eV": 0.36, "0 to 0.3 eV": 0.34, "0 to 1.5 eV": 0.3}, "shares_at_the_fermi_level_percent": {"Pd 4d": 23, "Au 5d": 1, "the rest": 76}, "states_at_the_fermi_level_per_eV_per_atom_of_its_element": {"Pd 4d": 0.2, "Au 5d": 0.06}}, "ground_state": {"method": "r²SCAN", "program": "our DFT code", "energy_above_hull_meV_per_atom": 2, "magnetic_order": "none"}, "notes_on_the_results": {"notes": ["Within 1.5 eV of the Fermi level the density of states, per eV and atom and averaged over about 0.1 eV, is highest (0.37) at −0.20 eV. Within 1.5 eV of the Fermi level it is lowest (0.19) at −1.10 eV.", "The rest of the states lies in shells that aren't named, such as most elements' outer s, or in no orbital, as between the atoms. At the Fermi level it is so large that the named shells are a poor description. Most metals' empty p shells aren't projected on, so their neighbours' counts and shares take in part of that weight."]}, "run_times": {"this_property": ["Our DFT code, r²SCAN single point with density of states (12 atoms, 384 k-points, 2,475-point k-mesh for the density of states): 35 s on 16 vCPUs (AMD EPYC)."]}}